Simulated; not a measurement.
{"formula": "LiPbSbS3", "space_group": "P2_1/m", "property": "spin–orbit splittings at the band edges", "method": {"name": "r²SCAN with spin–orbit coupling", "program": "dft", "known_error": "In our tests on 11 semiconductors with no atom heavier than tellurium, r²SCAN's split-off energies were typically 5% under the measured ones (in Carrier and Wei, arXiv:cond-mat/0403409), while its gaps are usually too narrow, and its spin splittings have had only one test against measurement (Sakano et al., arXiv:1205.3005)."}, "notes": ["The bands, and so the gap, were made self-consistent with spin–orbit coupling, with no atom moved.", "The crystal has an inversion, which with time reversal keeps every level twofold, so no band's spins are split.", "Coordinates of k are in the reciprocal axes of the conventional cell.", "The remaining notes are on the crystal's structure and ground state.", "Without spin–orbit coupling, the gap in r²SCAN of a compound of Pb, Bi or Po can be far wider than the real one, as it is in PbTe and Bi₂Te₃.", "With spin–orbit coupling a gap in r²SCAN is usually too narrow, so it needn't be nearer the real one than the gap without."], "structure": {"cell": {"a": 8.511, "b": 3.998, "c": 8.605, "beta": 102.1}, "sites": [["Li", "2e", 0.0792, 0.25, 0.0885], ["Pb", "2e", 0.2251, 0.25, 0.7305], ["Sb", "2e", 0.6819, 0.25, 0.6739], ["S", "2e", 0.1262, 0.25, 0.3758], ["S", "2e", 0.5649, 0.25, 0.3086], ["S", "2e", 0.7946, 0.25, 0.9689]], "relaxed_in": "r²SCAN", "starting_structure": "a calculated one from the Alexandria database"}, "values": {"r²SCAN_gap_without_the_coupling_eV": 1.12, "r²SCAN_gap_with_the_coupling_eV": 0.96, "valence_top_at": "near k = (0.04, 0, −0.33)", "conduction_bottom_at": "near k = (0.1, 0, −0.1)", "valence_spin_splitting_meV": 0, "valence_spin_splitting_coefficient_α_eV_Å": 0, "conduction_spin_splitting_meV": 0, "conduction_spin_splitting_coefficient_α_eV_Å": 0}, "ground_state": {"method": "r²SCAN", "program": "dft", "energy_above_hull_meV_per_atom": 86, "magnetic_order": "none"}, "notes_on_the_results": {"notes": ["Without the coupling, neither edge is a threefold level that lies clear of the other bands, so no split-off energy is given."]}, "run_times": {"this_property": ["r²SCAN+SOC single point with band energies (12 atoms, 36 k-points, with a search for the band edges over many further k-points): 15 s on 16 vCPUs (Intel Xeon)."]}}